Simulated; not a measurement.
{"formula": "Sc2MgCu2", "space_group": "P4/mbm", "property": "orbital make-up of the electronic states", "method": {"name": "r²SCAN, with Löwdin's projections of the states", "program": "our DFT code", "known_error": "In our tests on 61 crystals, our DFT code and VASP agreed within 0.05 eV on a centre and 1 point on a share nine times in ten, but another choice of orbitals often changes a share by 10 to 60% of itself, and typically moves a centre by 0.1 eV, or by 0.3 for an early metal's d and 0.7 for a metal's p."}, "notes": ["Our DFT code projects the states on free atoms' orbitals, made orthogonal by Löwdin's method, and our own script averages over energy, so counts and shares are approximate.", "A shell's centre is the mean energy of the middle 80% of its filled states, over all its element's atoms, and its marks are the means around their 10% and 90% points. Its count includes its share of the bonds, so a formally empty shell has one too.", "Energies are from the Fermi level, and states are counted down to −12 eV, or −17 for Sc 3d. A shell may have gaps between its marks, so its centre is a mean and needn't be a level. Weight in a distant band can pull a mark far out, and the centre too.", "Densities of states are of both spins, and are converged to about 5%, except beside narrow peaks and in dips. Those at the Fermi level are averaged over about 0.1 eV, so beside a steep edge they take in its tail.", "The rest of the states lies in shells that aren't named, such as most elements' outer s, or in no orbital, as between the atoms. Most metals' empty p shells aren't projected on, so their neighbours' counts and shares take in part of that weight.", "The d shell of Sc is wide enough to take in part of the neighbours' states, so its weight in the filled states and at the Fermi level can be too high."], "values": {"filled_shells": {"Sc 3d": {"electrons_per_atom": 2.0, "centre_eV": -1.65, "lower_mark_eV": -4.0, "upper_mark_eV": -0.1}, "Cu 3d": {"electrons_per_atom": 9.7, "centre_eV": -3.43, "lower_mark_eV": -3.9, "upper_mark_eV": -2.9}}, "states_at_the_fermi_level_per_eV_per_atom": 1.01, "mean_states_per_eV_per_atom_in_ranges_from_the_fermi_level": {"−1.5 to 0 eV": 0.55, "−0.3 to 0 eV": 0.89, "0 to 0.3 eV": 0.79, "0 to 1.5 eV": 0.7}, "shares_at_the_fermi_level_percent": {"Sc 3d": 62, "Cu 3d": 4, "the rest": 35}, "states_at_the_fermi_level_per_eV_per_atom_of_its_element": {"Sc 3d": 1.55, "Cu 3d": 0.089}}, "structure": {"cell": {"a": 7.389, "c": 3.336}, "sites": [["Sc", "4g", 0.164, 0.664, 0], ["Mg", "2b", 0, 0, 0.5], ["Cu", "4h", 0.3737, 0.8737, 0.5]], "relaxed_in": "r²SCAN", "starting_structure": "a calculated one from the Open Quantum Materials Database"}, "ground_state": {"method": "r²SCAN", "program": "our DFT code", "energy_above_hull_meV_per_atom": 0, "magnetic_order": "none"}, "notes_on_the_results": {"notes": ["Within 1.5 eV of the Fermi level the density of states, per eV and atom and averaged over about 0.1 eV, is highest (1.27) at +0.95 eV. It stays above half of that from +0.58 to +1.18 eV. Within 1.5 eV of the Fermi level it is lowest (0.28) at −1.40 eV."]}, "run_times": {"this_property": ["Our DFT code, r²SCAN single point with density of states (10 atoms, 275 k-points, 1,620-point k-mesh for the density of states): 17 s on 16 vCPUs (AMD EPYC)."]}}